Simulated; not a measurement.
{"formula": "Sr2ZnPtO6", "space_group": "P2_1/c", "property": "orbital make-up of the electronic states", "method": {"name": "r²SCAN, with Löwdin's projections of the states", "program": "our DFT code", "known_error": "In our tests on 61 crystals, our DFT code and VASP agreed within 0.05 eV on a centre and 1 point on a share nine times in ten, but another choice of orbitals often changes a share by 10 to 60% of itself, and typically moves a centre by 0.1 eV, or by 0.3 for an early metal's d and 0.7 for a metal's p."}, "notes": ["Our DFT code projects the states on free atoms' orbitals, made orthogonal by Löwdin's method, and our own script averages over energy, so counts and shares are approximate.", "A shell's centre is the mean energy of the middle 80% of its filled states, over all its element's atoms, and its marks are the means around their 10% and 90% points. Its count includes its share of the bonds, so a formally empty shell has one too.", "What a shell has below the lowest energy that is counted, as in the 2s bands of N, O and F, is left out, so its count can be short.", "In our tests against measurement (in arXiv:1505.05245 and arXiv:2007.11150), r²SCAN put the d states of Zn and Cd 1.6 to 3.2 eV too high.", "Energies are from the Fermi level, and states are counted down to −12 eV, or −17 for Zn 3d. A shell may have gaps between its marks, so its centre is a mean and needn't be a level. Weight in a distant band can pull a mark far out, and the centre too.", "Densities of states are of both spins, and are converged to about 5%, except beside narrow peaks and in dips. Those at the Fermi level are averaged over about 0.1 eV, so beside a steep edge they take in its tail.", "The rest of the states lies in shells that aren't named, such as most elements' outer s, or in no orbital, as between the atoms. Most metals' empty p shells aren't projected on, so their neighbours' counts and shares take in part of that weight.", "The empty d shell of Sr is projected on for the shares, and not for the counts.", "The d shell of Sr is wide enough to take in part of the neighbours' states, so its weight at the Fermi level can be too high.", "These states are calculated without spin–orbit coupling, which would split Pt 5d.", "The remaining notes are on the crystal's structure and ground state.", "Without a U, r²SCAN can turn an insulating oxide or halide with moments into a metal.", "The magnetic orders were compared without spin–orbit coupling, which is strong on Pt, and can change which is lowest.", "r²SCAN can give a metal moments that are too large, or that the real one lacks, and can choose the wrong order."], "caution": "The crystal's structure or ground state is in some doubt; see the notes after the results.", "structure": {"cell": {"a": 5.627, "b": 5.583, "c": 9.7, "beta": 125.39}, "sites": [["Sr", "4e", 0.2529, 0.0233, 0.7496], ["Zn", "2a", 0, 0, 0], ["Pt", "2d", 0.5, 0, 0.5], ["O", "4e", 0.1989, 0.0047, 0.2564], ["O", "4e", 0.2597, 0.716, 0.0303], ["O", "4e", 0.3154, 0.2272, 0.0295]], "relaxed_in": "r²SCAN", "starting_structure": "a calculated one from the Alexandria database"}, "values": {"filled_shells": {"Zn 3d": {"electrons_per_atom": 9.9, "centre_eV": -4.9, "lower_mark_eV": -6.1, "upper_mark_eV": -2.5}, "Pt 5d": {"electrons_per_atom": 7.1, "centre_eV": -5.17, "lower_mark_eV": -7.0, "upper_mark_eV": -0.6}, "O 2p": {"electrons_per_atom": 5.1, "centre_eV": -2.58, "lower_mark_eV": -6.2, "upper_mark_eV": -0.7}}, "states_at_the_fermi_level_per_eV_per_atom": 0.38, "mean_states_per_eV_per_atom_in_ranges_from_the_fermi_level": {"−1.5 to 0 eV": 0.82, "−0.3 to 0 eV": 0.4, "0 to 0.3 eV": 0.43, "0 to 1.5 eV": 0.13}, "shares_at_the_fermi_level_percent": {"O 2p": 59, "Pt 5d": 32, "Sr 4d": 3, "Zn 3d": 1, "the rest": 4}, "states_at_the_fermi_level_per_eV_per_atom_of_its_element": {"Sr 4d": 0.065, "Zn 3d": 0.046, "Pt 5d": 1.22, "O 2p": 0.38}}, "ground_state": {"method": "r²SCAN", "program": "our DFT code", "energy_above_hull_meV_per_atom": 32, "magnetic_order": "ferromagnetic"}, "notes_on_the_results": {"notes": ["Within 1.5 eV of the Fermi level the density of states, per eV and atom and averaged over about 0.1 eV, is highest (1.15) at the lower end of that range. Within 1.5 eV of the Fermi level it is lowest (0.000) at +1.35 eV.", "The remaining notes are on the crystal's structure and ground state.", "Spin–orbit coupling takes the ground state's density of states at the Fermi level from 0.38 to 0.25 per eV per atom.", "By the formula's charges, its Pt has four 5d electrons, and in an octahedron spin–orbit coupling usually leaves such an ion with no moment (J = 0). So the real crystal may well have no moments on Pt, and no order of them. In our tests K₂OsBr₆ and Ba₂YIrO₆ kept their moments even with the coupling, though both are really non-magnetic (Warzanowski et al., doi:10.1103/PhysRevB.108.125120, 2023; and Hammerath et al., arXiv:1707.06027, 2017)."]}, "run_times": {"this_property": ["Our DFT code, r²SCAN single point with density of states, 2 runs (20 atoms, 245 k-points, 1,296-point k-mesh for the density of states, spin-polarised): 2.0 to 3.4 min each on 16 vCPUs.", "Of these, the runs added for the analysis of the shells (methods run: r²SCAN) used 31 vCPU-minutes.", "Of these, the runs added for the analysis of the Fermi level (methods run: r²SCAN) used 55 vCPU-minutes.", "A calculation may also rest on runs that weren't added for it."]}}